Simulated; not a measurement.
{"formula": "SrBiS2F", "space_group": "P4/nmm", "property": "point defect", "of": {"defect": "Nd on Bi's site"}, "method": {"name": "r²SCAN+rVV10 supercell at one k-point, searched from several starting structures in PBEsol, corrected for its size, and set against HSE06's band edges, with the 4f electrons of Nd held in the core, as many as Nd³⁺ has", "program": "VASP 6.6.1, with our DFT code for the band edges and the permittivity, and pydefect 0.10.1 for the correction", "known_error": "This sort of defect wasn't checked systematically, but donors' levels deeper than 0.1 eV were 0.4 eV from measured ones on average, and anion vacancies' 0.6 eV; any level at which the 4f shell of Nd gains or loses an electron is missing, and so is any charge that needs one; formation energies were 0.5 eV off for Schottky and Frenkel pairs, nearly all in halides, and a like calculation of neutral oxygen vacancies was 0.8 eV off."}, "notes": ["An electron that might trap itself beside it wasn't sought. Only the nearest neighbours are listed, so longer bonds may be left out.", "The remaining notes are on the crystal's structure and ground state.", "The ground state's two gaps alone don't show whether spin–orbit coupling has inverted the bands.", "Without spin–orbit coupling, the gap in r²SCAN+rVV10 of a compound of Pb, Bi or Po can be far wider than the real one, as it is in PbTe and Bi₂Te₃.", "With spin–orbit coupling a gap in r²SCAN+rVV10 is usually too narrow, unless the bands are inverted, so it needn't be nearer the real one than the gap without."], "caution": "Some of these results are doubtful; see the notes after them.", "values": {"stable_charges": null, "transition_levels": null, "formation_energy_with_fermi_level_at_valence_band_top_eV": null, "formation_energy_with_fermi_level_in_mid_gap_eV": null}, "structure": {"origin_choice": 2, "cell": {"a": 4.03, "c": 13.905}, "sites": [["Sr", "2c", 0.25, 0.25, 0.1031], ["Bi", "2c", 0.25, 0.25, 0.6315], ["S", "2c", 0.25, 0.25, 0.3891], ["S", "2c", 0.25, 0.25, 0.81], ["F", "2a", 0.75, 0.25, 0]], "relaxed_in": "r²SCAN+rVV10", "starting_structure": "a measured one from the Crystallography Open Database"}, "ground_state": {"method": "r²SCAN+rVV10", "program": "our DFT code", "energy_above_hull_meV_per_atom": 0, "magnetic_order": "none"}, "notes_on_the_results": {"notes": ["By its imaginary polar vibration the perfect crystal would distort at 0 K, and these numbers are for the undistorted form.", "Charges from +2 to −2 were calculated, in a supercell of 80 atoms whose images lie 11.4 Å apart. There, at one mean-value k-point, away from Γ, VASP relaxed 15 defect structures with PBEsol, and then, with r²SCAN+rVV10, the best at each charge that the defect held. A relaxation stops, often at its first step in the second functional, once it is predicted to gain under 4 meV more in the first or 8 meV in the second, and that gain is counted. One that runs out of steps may have up to 50 meV left. The size correction (after Kumagai and Oba) uses a static permittivity taken as 15 to over 200 by axis. In our DFT code's perturbation theory with r²SCAN a polar vibration is imaginary, at 76i cm⁻¹, so the crystal has no static permittivity of its own, and that vibration is taken as real and very soft.", "The band edges are HSE06's, by our DFT code, 1.2 eV apart. Aligned by the mean electrostatic potential, HSE06's valence-band top lies 0.19 eV below r²SCAN+rVV10's, and its conduction-band bottom 0.04 eV above r²SCAN+rVV10's, whose gap is 1.00 eV with the supercell's settings. These values leave out spin–orbit coupling, which narrows the ground state's gap by 0.51 eV. Unless it is said below, a deep level stays put while those edges move, so its depth changes by that edge's shift.", "The defect's levels aren't settled, since at a charge of +2 a run didn't finish or didn't settle.", "The study goes on without counting those runs of the defect, so none of the numbers below is settled. That leaves no calculated state at a charge of +2, though one there may be stable. It may lie far lower, so any formation energy below may be far too high, and any charge beyond those that were calculated is a guess. As the Fermi level rises through the gap, the defect's charge goes from +1 to 0. (+1/0) lies 0.13 eV above the valence-band top and 1.09 eV below the conduction-band bottom: its hole traps itself on a single S (one with 1 Nd and 4 Sr neighbours). That comes from the closed shell's own orbital, counted from the band edge, which avoids the self-interaction that spreads such a carrier. This level moves with that edge, so HSE06's shift is no part of its depth. This study doesn't try the perfect crystal, which may trap a hole as deeply by itself.", "At a charge of 0, it has 6 S at 2.63 to 3.08 Å, where Bi had 5 S at 2.48 to 2.86 Å. At a charge of +1 the defect has the trapped hole. 70% of its orbital is on one S. The S's bond to Nd, of 2.63 Å, lengthens by 0.16 Å, and its 4 bonds to Sr, of 3.05 Å, lengthen by 0.11 Å.", "Formation energy, not settled: 0.45 eV with the Fermi level in mid-gap (0.33 eV at the valence-band top and 0.45 eV at the conduction-band bottom), under the conditions of growth that favour the defect most, with chemical potentials, counted from the elements at 0 K, of −5.09 eV for Nd and 0.00 eV for Bi, in equilibrium with solid SrS from the Materials Project and solid NdSF from the Materials Project.", "At a charge of +2 at least one starting structure didn't settle, or rearranged the whole cell, and is left out. The 4f electrons of Nd are held in the core, so any band edge, level or trapping that they would bring is left out.", "These further numbers aren't settled. The distortion that traps the hole costs 0.59 eV, so that its light would peak at 0.51 eV."]}, "run_times": {"this_property": ["Our DFT code, r²SCAN single point, 2 runs (10 atoms): 7 s (36 k-points) and 11 s (243 k-points) on 4 vCPUs (AMD EPYC).", "Our DFT code, r²SCAN single point with band energies, 6 runs (10 atoms): from 6 s (36 k-points, bands at 8 k-points) to 10 s (147 k-points, bands at 4 k-points) on 4 vCPUs (AMD EPYC), summing to 48 s.", "Our DFT code, HSE06 single point with band energies (10 atoms, 98 k-points, bands at 1 k-point): 52 s on 16 vCPUs (AMD EPYC).", "Our DFT code, r²SCAN DFPT Γ-point phonons, permittivity and Born charges with their ground state (10 atoms, 128 k-points, 2,000-point k-mesh for the density and further k-points of its own for the field's response): 80 s on 16 vCPUs (AMD EPYC).", "pydefect, finite-size charge corrections, 15 runs: 3 to 27 s each on 4 vCPUs (AMD EPYC), summing to 2.1 min.", "Its runs, timed or not, include those on the perfect crystal, and any on an element, but not those behind its hull of competing phases."]}}